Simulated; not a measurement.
{"material": "amorphous In₄₀Sn₃₁Si₂₉ oxide", "family": "amorphous oxide semiconductors", "design": {"base": "Sn", "second": "In", "second_percent": 40, "third": "Si", "third_percent": 29, "fourth": null, "fourth_percent": 0}, "nominal_atomic_percent": {"In": 14.29, "O": 64.29, "Si": 10.36, "Sn": 11.07}, "method": "One cell of this glass, which learned potentials quenched from the melt and DFT then relaxed. One cell's values scatter about the glass's. Springs kept the hot anions from pairing. So fast a quench leaves more disorder than a real glass has, and the composition may really crystallise or unmix. VASP then calculated the cells in r²SCAN+rVV10 at one k-point, without spin. A cell counts as relaxed if no force is over 0.15 eV/Å. A learned potential proposes how the ions follow a strain or a field, and directions in which it slides are pinned. That can leave one cell's modulus a fifth too high. The moduli are Voigt's averages, an upper bound. Neighbours are counted within 1.32 times the cation's usual distance to its three nearest anions, and their means are over the cations. The mean bond length averages each kind of bond's median. The formation energy is from the elements' crystals and molecules, whose runs had their own cutoff and k-meshes, with no correction. The electrons' responses are plain r²SCAN's. ε∞ is from our DFT code, by perturbation theory on a 3×3×3 mesh, with the cells as VASP had relaxed them. The ions' part of κ is VASP's, with Born charges from a finite field at one k-point. The spectrum is VASP's, of independent electrons on a 3×3×3 mesh, with the empty bands raised by HSE06's shift. Tauc's line is fitted where α is 30,000 to 200,000 per cm, and no gap is given where it ends well below the cells' lowest transitions. The index is at 633 nm, from our DFT code's ε∞, with that spectrum's dispersion.", "check_against_measurements": {"summary": "Against measurements on dense films and bulk glasses of oxides and oxynitrides, this method's mean error, and its root-mean-square error in a change, were: density 1% low and 5% (45 cases); Young's modulus 18% low and 21% (29 cases); index 1% high and 3% (34 cases); dielectric constant κ 3% low and 37% (76 cases); Tauc gap 13% low and 23% (31 cases, and 1 with no value). Over amorphous materials of all sorts, they were 1% high and 2% for 50 bond lengths, and 1% high and 13% for 53 coordination numbers. No formation energy or thermal conductivity was compared. Those cases had ε∞ from VASP's finite field at one k-point, so the index and κ with our DFT code's ε∞ haven't been compared with measurements.", "properties": {"density": {"bar": "met", "least_change_taken_as_resolved": "12%"}, "Young's modulus": {"bar": "missed, with an error in a change of 21% (23% among films), against a bar of 11% and 64% for predicting no change", "least_change_taken_as_resolved": "26%"}, "refractive index": {"bar": "missed, with an error in a change of 4.1% among films, against a bar of 3.5% and 19% for predicting no change", "least_change_taken_as_resolved": "7%"}, "dielectric constant κ": {"bar": "missed, with an error in a change of 37% (45% among films), against a bar of 15% and 90% for predicting no change", "least_change_taken_as_resolved": "57%"}, "mean bond length": {"bar": "missed, with an error in a change of 2.7% among films, against a bar of 2% and 22% for predicting no change", "least_change_taken_as_resolved": "4%"}, "mean coordination number": {"bar": "missed, with an error in a change of 13% (15% among films), against a bar of 10% and 69% for predicting no change", "least_change_taken_as_resolved": "17%"}}}, "atoms_in_the_cell": {"In": 14, "O": 65, "Si": 11, "Sn": 11}, "density_g_per_cm3": 5.381, "youngs_modulus_gpa": 104.53, "mean_coordination": 5.111, "mean_bond_length_angstrom": 2.002, "formation_energy_ev_per_atom": -2.141, "static_dielectric_constant": 10.831, "refractive_index": 1.919, "tauc_gap_ev": 2.994, "bulk_modulus_gpa": 92.898, "shear_modulus_gpa": 39.822, "electronic_dielectric_constant": 3.559, "hse06_gap_between_levels_at_gamma_ev": 2.811, "failures": [], "structure_from_the_learned_potential": {"cubic_cell_side_angstrom": 10.987, "positions_angstrom": {"In": [[6.071, 8.78, 3.577], [3.671, 4.705, 6.006], [9.911, 0.719, 7.057], [1.001, 4.31, 0.412], [10.258, 1.634, 0.334], [7.563, 5.992, 5.657], [2.445, 9.307, 8.6], [6.81, 0.152, 6.069], [1.83, 10.024, 1.014], [7.245, 7.915, 0.39], [5.592, 4.901, 1.665], [3.53, 2.383, 0.113], [7.633, 0.211, 9.441], [8.39, 4.105, 10.534]], "O": [[7.879, 1.42, 7.436], [8.581, 4.123, 6.489], [4.186, 2.407, 3.746], [5.828, 4.769, 6.258], [4.302, 8.641, 7.617], [5.351, 0.624, 9.479], [8.381, 6.732, 7.368], [8.475, 9.498, 10.877], [1.758, 7.079, 8.365], [6.821, 4.081, 8.905], [3.409, 6.237, 10.207], [6.388, 2.037, 2.438], [8.757, 10.337, 5.821], [9.667, 9.286, 3.612], [8.573, 5.489, 3.971], [10.229, 7.643, 8.937], [2.649, 3.5, 1.655], [4.939, 3.907, 10.906], [7.697, 4.823, 1.438], [1.767, 9.017, 6.626], [5.674, 6.471, 0.154], [8.532, 1.995, 10.245], [0.071, 8.607, 1.006], [5.379, 8.88, 1.488], [2.388, 3.015, 6.546], [5.879, 4.337, 3.593], [1.062, 10.079, 9.967], [0.029, 5.353, 6.641], [1.568, 2.435, 3.774], [7.138, 10.541, 3.189], [3.502, 0.01, 7.556], [0.375, 0.399, 1.707], [10.695, 0.989, 4.995], [1.184, 2.246, 10.422], [5.359, 10.168, 5.12], [4.191, 8.026, 4.436], [6.774, 9.744, 7.769], [3.755, 5.15, 8.066], [10.119, 3.671, 0.727], [10.555, 2.901, 7.671], [2.69, 8.445, 2.055], [7.238, 7.194, 2.376], [3.385, 2.198, 9.014], [3.999, 6.188, 2.187], [6.664, 2.199, 5.069], [1.029, 0.861, 7.34], [2.593, 10.821, 4.679], [0.775, 7.038, 3.293], [5.914, 8.954, 9.939], [5.274, 1.896, 7.161], [6.721, 0.302, 0.613], [2.989, 4.694, 4.009], [9.642, 4.991, 8.845], [8.865, 1.113, 2.097], [2.429, 6.489, 5.633], [9.632, 10.747, 8.896], [9.692, 6.505, 1.742], [8.171, 6.437, 10.164], [3.516, 0.485, 0.892], [7.618, 8.091, 4.976], [6.014, 6.966, 8.328], [1.193, 6.265, 0.806], [1.549, 4.532, 9.278], [3.402, 9.124, 10.531], [10.19, 8.069, 5.859]], "Si": [[5.816, 2.749, 3.789], [7.252, 0.703, 2.1], [9.958, 4.376, 7.333], [4.392, 1.148, 8.255], [2.514, 5.796, 8.947], [2.847, 3.248, 3.274], [5.788, 8.566, 8.33], [8.349, 5.956, 2.478], [9.016, 6.563, 8.792], [0.201, 7.133, 1.759], [9.057, 8.889, 5.096]], "Sn": [[1.463, 2.591, 8.388], [5.379, 5.403, 9.406], [10.263, 9.216, 10.114], [5.003, 10.367, 0.127], [0.795, 7.201, 6.534], [2.735, 6.856, 3.614], [3.614, 9.517, 5.795], [1.701, 1.374, 5.452], [3.912, 7.521, 0.728], [6.854, 3.168, 7.009], [10.165, 0.147, 3.289]]}}, "structure_relaxed_by_dft": {"cubic_cell_side_angstrom": 10.957, "positions_angstrom": {"In": [[6.041, 8.757, 3.557], [3.656, 4.679, 5.999], [9.878, 0.723, 7.038], [1.011, 4.303, 0.413], [10.242, 1.633, 0.363], [7.519, 5.973, 5.634], [2.43, 9.31, 8.571], [6.803, 0.145, 6.004], [1.83, 10.014, 1.035], [7.229, 7.897, 0.39], [5.584, 4.901, 1.661], [3.549, 2.374, 0.117], [7.615, 0.204, 9.409], [8.375, 4.079, 10.501]], "O": [[7.849, 1.401, 7.422], [8.563, 4.098, 6.451], [4.169, 2.405, 3.777], [5.806, 4.752, 6.249], [4.284, 8.633, 7.58], [5.335, 0.627, 9.437], [8.361, 6.693, 7.339], [8.472, 9.482, 10.881], [1.762, 7.075, 8.351], [6.818, 4.063, 8.877], [3.378, 6.194, 10.205], [6.34, 2.038, 2.424], [8.748, 10.324, 5.749], [9.672, 9.226, 3.581], [8.565, 5.47, 3.971], [10.212, 7.612, 8.918], [2.667, 3.494, 1.649], [4.955, 3.891, 10.871], [7.683, 4.792, 1.436], [1.742, 9.003, 6.6], [5.653, 6.469, 0.14], [8.53, 1.97, 10.218], [0.086, 8.585, 1.0], [5.36, 8.854, 1.474], [2.37, 3.003, 6.533], [5.865, 4.342, 3.597], [1.06, 10.085, 9.959], [0.051, 5.321, 6.617], [1.548, 2.434, 3.759], [7.14, 10.518, 3.193], [3.483, 0.027, 7.511], [0.367, 0.396, 1.74], [10.64, 1.035, 4.984], [1.185, 2.228, 10.409], [5.312, 10.174, 5.069], [4.186, 7.988, 4.43], [6.76, 9.716, 7.697], [3.744, 5.122, 8.058], [10.095, 3.675, 0.737], [10.518, 2.875, 7.65], [2.681, 8.429, 2.067], [7.199, 7.154, 2.377], [3.371, 2.198, 8.996], [3.992, 6.167, 2.191], [6.675, 2.193, 5.046], [1.027, 0.835, 7.334], [2.537, 10.772, 4.635], [0.768, 7.043, 3.324], [5.938, 8.956, 9.885], [5.24, 1.93, 7.122], [6.701, 0.3, 0.611], [2.965, 4.688, 4.003], [9.617, 4.962, 8.817], [8.834, 1.148, 2.115], [2.429, 6.473, 5.634], [9.591, 10.661, 8.831], [9.664, 6.499, 1.737], [8.142, 6.414, 10.135], [3.52, 0.482, 0.898], [7.581, 8.073, 4.956], [5.991, 6.943, 8.287], [1.219, 6.245, 0.861], [1.518, 4.519, 9.242], [3.402, 9.092, 10.483], [10.147, 8.035, 5.86]], "Si": [[5.798, 2.75, 3.788], [7.229, 0.716, 2.096], [9.933, 4.355, 7.298], [4.376, 1.161, 8.215], [2.499, 5.777, 8.928], [2.834, 3.239, 3.27], [5.776, 8.546, 8.278], [8.331, 5.928, 2.474], [8.995, 6.535, 8.766], [0.203, 7.128, 1.783], [9.035, 8.849, 5.066]], "Sn": [[1.451, 2.57, 8.374], [5.374, 5.385, 9.372], [10.242, 9.19, 10.089], [4.991, 10.331, 0.112], [0.793, 7.18, 6.526], [2.728, 6.824, 3.613], [3.587, 9.493, 5.76], [1.684, 1.37, 5.436], [3.877, 7.491, 0.727], [6.845, 3.154, 6.991], [10.103, 0.144, 3.306]]}}, "run_times": ["r²SCAN response to a field in our DFT code, 4 runs (98 to 101 atoms): 27 to 31 s each on one H100."]}